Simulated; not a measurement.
{"formula": "Ba5P2O2", "space_group": "Ima2", "property": "point defect", "of": {"defect": "O vacancy", "site": ["O", "4a", 0, 0, 0.4008]}, "method": {"name": "HSE06 supercell at one k-point, with the atoms held where r²SCAN+rVV10 left them after a search in PBEsol, and corrected for its size", "program": "VASP 6.6.1, with our DFT code for the band gap and the permittivities, and pydefect 0.10.1 for the correction", "known_error": "Seven anion vacancies' levels were 0.5 eV from measured ones on average."}, "notes": ["Each charge's spin was chosen at a k-point that splits degenerate levels, and in PBEsol unless another came close there, so a higher one may be the true one.", "The remaining notes are on the crystal's structure and ground state.", "The gap in r²SCAN+rVV10 is typically 20 to 30% too narrow, by our tests."], "caution": "Some of these results are doubtful; see the notes after them.", "structure": {"cell": {"a": 20.496, "b": 7.504, "c": 7.192}, "sites": [["Ba", "4b", 0.25, 0.1206, 0], ["Ba", "8c", 0.0138, 0.2443, 0.1445], ["Ba", "8c", 0.1409, 0.5624, 0.9267], ["P", "8c", 0.1085, 0.5199, 0.3866], ["O", "4a", 0, 0, 0.4008], ["O", "4b", 0.25, 0.0676, 0.3553]], "relaxed_in": "r²SCAN+rVV10", "starting_structure": "a calculated one from the Alexandria database"}, "values": {"host_band_gap_eV": 1.87, "stable_charges": [2, 1, 0, -1], "transition_levels": [{"charges": "+2/+1", "above_valence_band_eV": 0.52, "below_conduction_band_eV": 1.35}, {"charges": "+1/0", "above_valence_band_eV": 1.56, "below_conduction_band_eV": 0.31}, {"charges": "0/-1", "above_valence_band_eV": 1.76, "below_conduction_band_eV": 0.1}]}, "ground_state": {"method": "r²SCAN+rVV10", "program": "our DFT code", "energy_above_hull_meV_per_atom": 20, "magnetic_order": "none"}, "notes_on_the_results": {"notes": ["Charges from +2 to −2 were calculated, in a supercell of 54 atoms whose images lie 10.4 Å apart. There, at one mean-value k-point, away from Γ, VASP relaxed 14 defect structures with PBEsol, and then, with r²SCAN+rVV10, the best at each charge that the defect held. A relaxation stops, often at its first step in the second functional, once it is predicted to gain under 4 meV more in the first or 8 meV in the second, and that gain is counted. One that runs out of steps may have up to 50 meV left. The size correction (after Kumagai and Oba) uses a static permittivity taken as 19 to 21 by axis. In our DFT code's perturbation theory with r²SCAN a polar vibration is too near zero in frequency to fix the permittivity, and that vibration is taken as real and very soft. Of two sites it is on the one that is lowest at a charge of +2, by 0.00 eV in PBEsol. Its other charges were started only there, and on another site its levels may differ.", "VASP then ran HSE06 on five of the defect's structures and on the perfect cell, with the atoms held. Those are the states that were stable in r²SCAN or might become so, and the hybrid hasn't tested any other charge. The valence-band top is the perfect cell's highest level, moved by r²SCAN's step from its k-point to the true top, and the gap of 1.9 eV is HSE06's by our DFT code.", "As the Fermi level rises through the gap, the defect's charge goes from +2 to +1, then 0, then −1. (+2/+1) lies 0.52 eV above the valence-band top and 1.35 eV below the conduction-band bottom. (+1/0) lies 1.56 eV above the valence-band top and 0.31 eV below the conduction-band bottom. (0/−1) lies 1.76 eV above the valence-band top and 0.10 eV below the conduction-band bottom.", "Counting from the valence-band top, the study from r²SCAN+rVV10's energies, in the same gap, has (+2/+1) at 0.50 eV; (+1/0) at 1.47 eV; (0/−1) at 1.72 eV.", "At a charge of +2, its 6 nearest Ba (at first 2.61 to 2.93 Å away) move about 0.15 Å outwards. At a charge of +1, with one unpaired electron and 85% of the atoms' spin on six Ba, its 6 nearest Ba (at first 2.61 to 2.93 Å away) move about 0.1 Å outwards. At a charge of 0, with two unpaired electrons and 71% of the atoms' spin on six Ba, its 6 nearest Ba (at first 2.61 to 2.93 Å away) move by up to 0.4 Å outwards. At a charge of −1, with one unpaired electron and 36% of the atoms' spin on one Ba, its 6 nearest Ba (at first 2.61 to 2.93 Å away) move by up to 0.4 Å outwards and 0.1 Å inwards.", "The charge 0 is stable by only 0.10 eV, which is within this method's error, so it may not be stable at all. The level (0/−1) lies so near the conduction-band bottom that the charge −1 may not be stable."]}, "run_times": {"this_property": ["Our DFT code, r²SCAN single point, 2 runs (18 atoms): 23 s (24 k-points) and 48 s (72 k-points) on 4 vCPUs (AMD EPYC).", "Our DFT code, r²SCAN single point with band energies, 3 runs (18 atoms, 24 k-points): from 12 s (bands at 27 k-points) to 18 s (bands at 46 k-points) on 16 vCPUs (AMD EPYC), summing to 43 s.", "Our DFT code, HSE06 single point with band energies (18 atoms, 32 k-points, bands at 1 k-point): 2.2 min on 32 vCPUs (Intel Xeon).", "Our DFT code, r²SCAN single point with band energies (18 atoms, 32 k-points, bands at 4 k-points): 41 s on 4 vCPUs (Intel Xeon).", "Our DFT code, r²SCAN DFPT Γ-point phonons, permittivity and Born charges with their ground state (18 atoms, 32 k-points, further k-points of its own for the field's response): 1.9 min on 16 vCPUs (Intel Xeon).", "Our DFT code, r²SCAN DFPT Γ-point phonons with their ground state (18 atoms, 120 k-points): 3.6 min on 16 vCPUs (Intel Xeon).", "pydefect, finite-size charge corrections, 20 runs: 2 to 3 s each on 4 vCPUs (AMD EPYC), summing to 52 s.", "Its runs, timed or not, include those on the perfect crystal, and the semilocal search for the defect's structures."]}}